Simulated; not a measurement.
{"formula": "C14H18Cl2N6O6Pd", "space_group": "P-1", "property": "refractive index and optical absorption", "method": {"name": "r²SCAN+rVV10 by independent particles, moved to HSE06's gap, without excitons, local fields, phonons or spin–orbit coupling", "program": "dft", "known_error": "In our tests on three crystals of molecules or rare-gas atoms the refractive index was 6 to 9% too high, partly because their relaxed cells are denser than the measured ones."}, "notes": ["If this gap lies between the filled and the empty d levels of Pd, excitations within that shell can absorb light far below it.", "The onsets rest on HSE06's gap, which is too narrow in such crystals, and leave out excitons, which lower a real edge and so take back much of that error, or reverse it. In our two tests, that gap lay 0.3 and 0.4 eV above the measured edge of absorption.", "Coordinates of k are in the reciprocal axes of the conventional cell.", "The remaining notes are on the crystal's structure and ground state.", "In a crystal of molecules, the gap in r²SCAN+rVV10 was typically 35 to 45% narrower than by G₀W₀ in our tests."], "caution": "Some of these results are doubtful; see the notes after them.", "values": {"refractive_index_at_long_wavelengths": 1.78, "electronic_permittivity": 3.18, "refractive_index_at_589_nm": 1.84, "refractive_index_at_589_nm_by_polarisation": {"at 37° from c": 1.69, "at 26° from a": 1.82, "at 40° from b": 1.99}, "birefringence_at_long_wavelengths": 0.264, "birefringence_at_589_nm": 0.299, "abbe_number": 18, "onset_of_direct_absorption_at_1_per_μm_eV": 3.38, "onset_above_band_gap_eV": 0.05, "onset_of_direct_absorption_at_10_per_μm_eV": 4.21, "direct_absorption_at_589_nm_per_μm": 0, "efficiency_of_an_ideal_solar_cell_0.5_μm_thick_by_direct_absorption_percent": 1.7}, "structure": {"cell": {"a": 7.319, "b": 8.07, "c": 8.921, "alpha": 75.43, "beta": 76.16, "gamma": 70.9}, "sites": [["Pd", "1a", 0, 0, 0], ["C", "2i", 0.0673, 0.4239, 0.311], ["C", "2i", 0.0835, 0.1407, 0.6515], ["C", "2i", 0.2069, 0.7741, 0.4253], ["C", "2i", 0.2281, 0.8374, 0.2664], ["C", "2i", 0.2952, 0.1203, 0.6395], ["C", "2i", 0.3613, 0.526, 0.8499], ["C", "2i", 0.4145, 0.9499, 0.7138], ["O", "2i", 0.0784, 0.2375, 0.3737], ["O", "2i", 0.3642, 0.2418, 0.5634], ["O", "2i", 0.4555, 0.6654, 0.818], ["N", "2i", 0.0122, 0.7867, 0.4727], ["N", "2i", 0.0486, 0.8912, 0.2212], ["N", "2i", 0.3362, 0.8208, 0.7528], ["H", "2i", 0.0842, 0.4937, 0.6669], ["H", "2i", 0.118, 0.4284, 0.1856], ["H", "2i", 0.1643, 0.4628, 0.3625], ["H", "2i", 0.2067, 0.5766, 0.8987], ["H", "2i", 0.3089, 0.7292, 0.5061], ["H", "2i", 0.3585, 0.8501, 0.183], ["H", "2i", 0.3776, 0.4779, 0.7421], ["H", "2i", 0.4371, 0.4194, 0.9347], ["H", "2i", 0.4369, 0.0647, 0.2725], ["Cl", "2i", 0.188, 0.1881, 0.981]], "relaxed_in": "r²SCAN+rVV10", "starting_structure": "a measured one from the Crystallography Open Database"}, "ground_state": {"method": "r²SCAN+rVV10", "program": "dft", "energy_above_hull_meV_per_atom": 443, "magnetic_order": "none"}, "notes_on_the_results": {"notes": ["Every transition is moved up by 1.18 eV, which makes the least direct gap 3.38 eV, as in HSE06. The band gap in HSE06 is 3.33 eV, and without phonons nothing is absorbed between the two.", "The transition across r²SCAN+rVV10's least direct gap, at a point near k = (−0.17, 0.5, 0.33), is weak: its Kane energy 2|p|²/m is 0.04 eV, as a mean over polarisations. The first transition at that point whose mean Kane energy is 1 eV or more lies 2.70 eV higher.", "Some polarisation reaches 1 per μm at 3.38 eV, and at 4.10 eV all of them do, a spread of 0.73 eV. The first polarisation lies at 11° from b and the last at 11° from b, 22° apart.", "Up to 10 eV, the mean ε₂, smoothed by 0.1 eV, has peaks of 2.7 at 4.6 eV, 3.4 at 6.0 eV, 2.8 at 7.5 eV and 1.4 at 9.2 eV.", "Spin–orbit coupling, which is left out, narrows the band gap by 0.06 eV, and may move the onsets by as much.", "The remaining notes are on the crystal's structure and ground state.", "Its volume ends 7% smaller than in the measured structure from which it began. The calculation leaves out thermal and zero-point expansion."]}, "run_times": {"this_property": ["HSE06 single point with band energies (47 atoms, 24 k-points, bands at 5 k-points): 29 s on 32 vCPUs (AMD EPYC).", "r²SCAN+rVV10 single point with independent-particle optics (47 atoms, 48 k-points, 206 bands, k·p interpolation between the k-points): 53 s on 16 vCPUs (AMD EPYC).", "r²SCAN+rVV10 single point with independent-particle optics (47 atoms, 48 k-points, 1 k-point for the optics, 67 empty bands): 29 s on 16 vCPUs (AMD EPYC).", "Together these used 37 vCPU-minutes."]}}